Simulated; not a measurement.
{"film": "amorphous InGaZnO₄ (cooled at 270 K/ps)", "defect": "an oxygen vacancy", "series": "Oxygen vacancies in amorphous InGaZnO₄ (cooled at 270 K/ps), from site to site", "method": "Plane-wave PAW DFT in our DFT code, at the one k-point (¼, ¼, ¼) and at the film's own fixed lattice. r²SCAN found the structures, with the middle of a smooth cutoff at 330 eV in the searches and then at 540 eV. HSE06, DD-PBE0 and HISS are single points at those structures, at 510 eV. DD-PBE0 has 1/ε∞ = 0.279 of exact exchange, by the film's calculated ε∞, and HISS is a double range-separated hybrid. An even number of electrons was relaxed without spin, and then tested for a lower magnetic state in r²SCAN, but in the hybrids only at saddles with a narrow gap. \"HSE06, relaxed\" is no single point, but has each structure converged again in HSE06. At each charge DFT relaxed starting structures about the site, and for a full shell that stayed there a learned potential proposed more. The lowest form at the site was taken, which needn't be the lowest in the cell. Where hops were searched, it then settled, step by step, into any lower minimum that it reaches with its electrons kept, either over less than 0.2 eV or, if that minimum is no hop away, by a way no higher than its lowest hop. Values are for the settled form unless they say otherwise. A vacancy lies at that O site of the perfect film which is left over when all O are matched to those by the least movement, so it can move while trapped electrons stay on some of the same metals. An ionised one often settles at another site, and its main level then includes that move. Annealing, which wasn't done, would let an ionised one find lower sites and the glass close up further about it, and so raise its levels. A formation energy has the Fermi level at the conduction edge, counts O from ½O₂ and H from ½H₂ at rest, and has Kumagai and Oba's correction for a charge's images. A level (q/q′) is the Fermi level at which those charges tie. Levels are counted from the same method's conduction edge in the perfect cell, with its atoms at rest, so a negative one is in the gap and a positive one in the band. That edge is at Γ, from a 2×2×2 mesh. Electrons that spread over more than a quarter of the atoms are the band's, and give no value. Atoms' shares and charges, lengths and harmonic wavenumbers are r²SCAN's. A free energy adds the ideal gas and three modes for each atom that comes or goes, and no other change in the film's vibrations or edges. To see whether the glass itself had relaxed, each full shell's form was undone, with any missing O put back in the best of up to 25 holes. A form one hop away wasn't, and may include such a gain. It's the end of one of the lowest few hops, and others may end lower. In, Ga and Zn count as bonded to O within 2.65, 2.35 and 2.5 Å, and to H within 2.45, 2.2 and 2.25. A bond to O is broken or made if it passes that by 0.15 Å on both sides. Coordinates are in Å from the O, the vacant site, the H or the middle of two H.", "film's_making": "The film is modelled by 8 cubic, periodic and stoichiometric cells of 168 atoms, with no surface and no hydrogen of their own. A learned potential cooled each from a melt, at 270 K/ps from 1,900 to 700 K, at no pressure. r²SCAN relaxed the cells to zero pressure, though a cube keeps a shear stress of about 1 GPa, and aged them: it put a vacancy (neutral, and +2) or a proton at each O, or a hydride beside each metal atom, relaxed, undid that and relaxed again, and kept any form that was over 0.04 eV lower with no O–O or metal–metal bond. A wider search can still find lower ones. A sputtered or ALD film isn't made so, and its structure may differ.", "known_errors": "At 34 sites r²SCAN's search was repeated with twice the effort and another seed. Of their 60 forms, 49 kept their energy within 0.05 eV. Seven came out lower, by up to 0.4 eV (about 30% of r²SCAN's gap), and four higher, by up to 0.75. Forms in five compositions were relaxed again in cells eight times as large, in r²SCAN at the lower cutoff and with no new search. Some bare vacancies then gave their electrons to the band, and fell by 0.4 to 1.5 eV (30% of r²SCAN's gap or more), so the small cell can hold forms that a film wouldn't. They were all three neutral ones whose filled level lay within 0.3 eV of the conduction edge, three of 13 from there to 0.7, and seven of nine at +1 within 0.6, but none of 13 deeper forms. With electrons kept at the defect, 39 levels moved by 0.05 eV (root mean square; 4% of that gap), and 81 formation energies by 0.06, but 20 others, in which more than five atoms move over 0.5 Å, by 0.18 (15%). At the same structures, 16 r²SCAN levels differed in VASP by 0.04 eV, and 40 formation energies by 0.07 (root mean squares; 3 and 5% of the gap). From each method's conduction edge, 29 levels lay on average 0.57 eV higher in r²SCAN than in the RPA with G₀W₀'s edge, and 0.40 higher in HSE06 (19 and 14% of G₀W₀'s gap). DD-PBE0's and HISS's differed from the RPA's by 2 and 5% of it (root mean squares), though their gaps are 17% wider. Where the ionised vacancy barely stays at its site, how far it settles depends on the search. ", "lab_check": "We found no measured thermodynamic level or formation energy of this defect in an amorphous film, so those and their trends with composition are unchecked. In crystalline ZnO, each method makes the vacancy deep, with no stable +1 charge, as is observed. Its filled level's depth there was 32% (1.0 eV) less than its absorption peak's energy in HSE06, which misses our bar of 0.8 eV, and 9 to 11% less in DD-PBE0 and HISS. With no bar set, 53 neutral vacancies' filled levels in amorphous InGaZnO₄ were compared with the mean optical depths of states in two sorts of transistor, which were put down to vacancies only by comparison with DFT. On average HSE06's were 17 and 31% too shallow, DD-PBE0's 36 and 13% too deep, and HISS's within 15%. HSE06's gap of amorphous InGaZnO₄ is 21% under measured ones, and DD-PBE0's and HISS's are 8 to 9% over.", "cell": {"atoms": "In24 Ga24 Zn24 O96", "side_Å": 13.01, "film's_density_g/cm³": 5.75}, "site": "cell 3, site 121 (In2Zn2), an O that was chosen at random, apart from its cell's others, but its defect then led to a lower form of the cell, in which it needn't be a typical one", "that_O_in_the_perfect_film": {"its_metals_(and_how_many_O_each_has)": "Zn at 1.92 Å (4 O), In at 2.11 Å (5 O), In at 2.13 Å (6 O), Zn at 2.42 Å (5 O)", "Bader_charge_e": -1.28, "electron's_potential_energy_over_the_mean_at_O_eV": 0.24, "atoms_within_3.5_Å_xyz": "O 0.00 0.00 0.00; Zn -0.64 0.09 1.81; In -0.17 -1.74 -1.17; In 2.10 0.36 0.02; Zn -2.24 0.75 -0.56; O -2.05 -0.88 -1.59; O 1.90 -1.10 -1.73; O -2.32 1.15 1.43; O 1.83 2.29 0.68; O 2.43 -1.21 1.31; Zn 0.21 3.07 -0.20; O 0.79 0.88 2.96; O -1.56 2.55 -1.23; O 0.08 -3.46 -0.06"}, "cell's_gap_eV": {"r²SCAN": 1.38, "HSE06": 2.48, "DD-PBE0": 3.46, "HISS": 3.37, "HSE06, relaxed": 2.56}, "calculated_static_permittivity_in_the_correction": 12.3, "charges": [{"charge": "+2", "starting_structures": "27, of which 6 went to another place or bonding", "film's_change": {"furthest_move": "O by 1.59 Å", "move_over_0.5_Å": "11 O, 3 Zn, 4 In and 3 Ga", "bonds_broken": "6 In–O, 4 Ga–O and 4 Zn–O", "bonds_made": "5 In–O, 3 Ga–O and 3 Zn–O"}, "atoms_within_3.5_Å_xyz": "In -0.14 -1.47 -1.60; In 2.39 0.25 -0.03; O 0.30 0.59 -2.40; Zn -2.51 0.78 -0.47; O -2.07 -0.76 -1.50; O 1.68 2.05 0.59; O 2.07 -1.25 -1.62; Zn -1.21 0.24 2.67; O 2.32 -1.28 1.34; Zn 0.15 3.05 -0.22; O -0.13 -3.07 -0.29; O -2.52 1.10 1.50; O -1.58 2.44 -1.16; O 0.70 0.83 3.04", "formation_energy_eV": {"r²SCAN": 3.94, "HSE06": 4.25, "DD-PBE0": 5.17, "HISS": 5.38, "HSE06, relaxed": 4.3}, "of_which_the_images'_correction_in_r²SCAN_eV": 0.47, "a_lower_form_one_hop_away": {"hop": "the vacancy moves", "barrier_in_r²SCAN_eV": 0.64, "formation_energy_eV": {"r²SCAN": 2.72, "HSE06": 3.05, "DD-PBE0": 3.95, "HISS": 4.11, "HSE06, relaxed": 3.11}}}, {"charge": "+1", "starting_structures": "2, of which 1 gave electrons to the conduction band", "trapped_electrons": {"of_the_highest_filled_level": "Zn with 3 O has 17% (and gains 0.25 e), In with 4 O has 16% (and gains 0.27 e), In with 5 O has 7% (and gains 0.17 e)", "closest_of_those_metals": "Zn–In at 3.38 Å, against 3.28 in the perfect film"}, "film's_change": {"furthest_move": "O by 0.14 Å"}, "trapped_electrons'_Kohn–Sham_level_eV": {"r²SCAN": -0.85, "HSE06": -1.37, "DD-PBE0": -2.24, "HISS": -1.85, "HSE06, relaxed": -1.34}, "formation_energy_eV": {"r²SCAN": 4.22, "HSE06": 4.27, "DD-PBE0": 4.76, "HISS": 5.06, "HSE06, relaxed": 4.29}, "of_which_the_images'_correction_in_r²SCAN_eV": 0.13}, {"charge": "0", "starting_structures": "39", "trapped_electrons": {"of_the_highest_filled_level": "Zn with 3 O has 18% (and gains 0.46 e), In with 4 O has 16% (and gains 0.49 e), In with 5 O has 7% (and gains 0.23 e)", "closest_of_those_metals": "Zn–In at 2.96 Å, against 3.52 in the perfect film"}, "film's_change": {"furthest_move": "Zn by 0.32 Å"}, "atoms_within_3.5_Å_xyz": "Zn -0.56 -0.09 1.55; In -0.19 -1.67 -0.93; In 2.07 0.32 0.07; Zn -2.38 0.80 -0.54; O -2.01 -0.76 -1.57; O 1.90 -1.06 -1.68; O -2.21 1.13 1.40; O 1.75 2.25 0.60; O 2.42 -1.26 1.33; O 0.75 0.82 2.86; Zn 0.19 3.16 -0.25; O -1.57 2.54 -1.25", "trapped_electrons'_Kohn–Sham_level_eV": {"r²SCAN": -0.9, "HSE06": -1.48, "DD-PBE0": -2.34, "HISS": -1.95, "HSE06, relaxed": -1.52}, "formation_energy_eV": {"r²SCAN": 3.7, "HSE06": 3.49, "DD-PBE0": 3.57, "HISS": 3.97, "HSE06, relaxed": 3.49}, "a_lower_form_one_hop_away": {"hop": "the vacancy moves", "barrier_in_r²SCAN_eV": 1.09, "formation_energy_eV": {"r²SCAN": 2.72, "HSE06": 2.45, "DD-PBE0": 2.49, "HISS": 2.73, "HSE06, relaxed": 2.45}}}], "level_(+2/0)_from_the_conduction_edge_eV": {"r²SCAN": -0.12, "HSE06": -0.38, "DD-PBE0": -0.8, "HISS": -0.7, "HSE06, relaxed": -0.41}, "that_level_with_the_lower_forms_one_hop_away_eV": {"r²SCAN": 0.0, "HSE06": -0.3, "DD-PBE0": -0.73, "HISS": -0.69, "HSE06, relaxed": -0.33}, "stable_charge_at_the_conduction_edge,_before_any_hop": {"r²SCAN": "0", "HSE06": "0", "DD-PBE0": "0", "HISS": "0", "HSE06, relaxed": "0"}, "those_methods_agree_on_it": true, "levels_with_every_charge_at_the_chosen_site_eV": {"(+2/+1)": {"r²SCAN": 0.28, "HSE06": 0.01, "DD-PBE0": -0.42, "HISS": -0.31, "HSE06, relaxed": -0.01}, "(+1/0)": {"r²SCAN": -0.52, "HSE06": -0.78, "DD-PBE0": -1.19, "HISS": -1.1, "HSE06, relaxed": -0.81}}, "correlation_energy_U_there,_the_second_electron's_level_less_the_first's_eV": {"r²SCAN": -0.8, "HSE06": -0.79, "DD-PBE0": -0.77, "HISS": -0.78, "HSE06, relaxed": -0.8}, "notes": ["Adding this defect and undoing it lowered the cell by 0.24 eV in r²SCAN, so the search began again from the lower cell, in which the chosen O may have moved, and all values are counted from that."], "note_on_the_runs": "A run of rough relaxations has up to four, with the time of all and the steps of the longest.", "run_times": ["rough r²SCAN relaxations of a search, in our DFT code, 83 runs (167 to 168 atoms): 43 to 756 s each on 8 vCPUs (AMD EPYC).", "relaxations with a learned potential, and not DFT, 6 runs (167 atoms): 5 to 11 s each on one shared H100.", "r²SCAN relaxation and single point, in our DFT code, 7 runs (167 to 168 atoms): 220 to 316 s each on 8 vCPUs (AMD EPYC).", "single points in HSE06, DD-PBE0, HISS, with the search for lower states, in our DFT code, 4 runs (167 to 168 atoms): 37 to 93 s each on one H200.", "HSE06 relaxation and single point, in our DFT code, 4 runs (167 to 168 atoms): 24 to 51 s each on one H200.", "the molecule O₂ in each method, in our DFT code (2 atoms): 69 s on one H200.", "r²SCAN force constants by finite differences, in our DFT code (168 atoms): 268 s on 8 vCPUs (AMD EPYC).", "single points in r²SCAN, HSE06, DD-PBE0, HISS, with the search for lower states, in our DFT code (168 atoms): 132 s on one H200.", "single points in HSE06, with the search for lower states, in our DFT code (168 atoms): 37 s on one H200."]}